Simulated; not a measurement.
{"formula": "Fr2US3", "space_group": "C2/m", "property": "band gap", "method": {"name": "HSE06, without phonons or spin–orbit coupling", "program": "dft", "known_error": "We have no test on such magnets, and in our tests on four magnetic dioxides of actinides HSE06 missed the measured gap by 0.3 eV on average."}, "notes": ["Spin–orbit coupling, which is left out, splits the 5f bands of uranium, and may change this gap markedly.", "HSE06 with spin–orbit coupling isn't set up here for magnets.", "Coordinates of k are in the reciprocal axes of the conventional cell.", "The remaining notes are on the crystal's structure and ground state.", "Nearly all the compounds of Fr from which the hull is built are copies of like elements' compounds, so a missing competing phase is likelier than usual.", "A partly filled 5f shell has several states in r²SCAN, and a calculation can end in one that is up to 0.1 eV per atom above the lowest, with another gap and another ranking of the magnetic orders.", "The ground state's moments on uranium are the spins alone, without the orbital moments that spin–orbit coupling brings. The real moments on uranium, and their order, may be quite different, or they may vanish.", "r²SCAN+rVV10 can choose the wrong magnetic order, or give one to a crystal that really has none."], "caution": "Some of these results are doubtful; see the notes after them.", "values": {"band_gap_eV": 2.47, "gap_type": "direct", "valence_top_at": "zone-boundary point k = (0.5, 0.5, −0.5)", "conduction_bottom_at": "zone-boundary point k = (0.5, 0.5, −0.5)", "least_direct_gap_eV": 2.47, "band_gap_with_spin_orbit_eV": null}, "structure": {"cell": {"a": 7.574, "b": 12.998, "c": 8.617, "beta": 107.17}, "sites": [["Fr", "2a", 0, 0, 0], ["Fr", "2d", 0, 0.5, 0.5], ["Fr", "4g", 0, 0.3514, 0], ["U", "4h", 0, 0.168, 0.5], ["S", "4i", 0.1587, 0, 0.6813], ["S", "8j", 0.236, 0.2035, 0.3092]], "relaxed_in": "r²SCAN+rVV10", "starting_structure": "a guess, made by putting other elements into another crystal's structure, with its cell estimated from like compounds, by learned potentials and a fit to DFT's volumes"}, "ground_state": {"method": "r²SCAN+rVV10", "program": "dft", "energy_above_hull_meV_per_atom": 0, "band_gap_eV": 0.59, "magnetic_order": "ferromagnetic", "kind_of_order_is_decided_in_this_method": false}, "notes_on_the_results": {"notes": ["Both edges belong to the majority spin.", "The conduction bands are as low at the zone-boundary point k = (0, 1, 0.5), to within 0.01 eV.", "HSE06's state is the lower of two that were found with the d or f orbitals filled differently, by 7 meV per atom.", "The remaining notes are on the crystal's structure and ground state.", "The magnetic order is undecided, since the states that were compared may fill their orbitals differently.", "r²SCAN puts the filled 5f levels of uranium too high and the empty ones too low, so the real gap may be much wider than r²SCAN's. Spin–orbit coupling, which is left out, splits the 5f bands of uranium, and may change the band gap markedly."]}, "run_times": {"this_property": ["HSE06 single point with band energies, 2 runs (12 atoms, 3×3×3 k-mesh, bands at 7 k-points, spin-polarised): 9.4 to 17 min each on 32 vCPUs (Intel Xeon).", "PBEsol+U single point, 2 runs (12 atoms, 8 k-points, spin-polarised): 25 to 39 s each on 4 vCPUs (Intel Xeon).", "PBEsol+U search for the lowest filling of the orbitals (12 atoms, 8 k-points, spin-polarised, light settings): 4.5 min on 4 vCPUs (Intel Xeon).", "Together these used 15 vCPU-hours."]}}